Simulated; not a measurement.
{"formula": "KNi(CO3)2", "space_group": "R-3", "property": "magnetic moments under pressure", "method": {"name": "r²SCAN+U (U = 2.4 eV on Ni), from cells of slightly less and more volume with the shape and atoms relaxed, at 0 K", "program": "dft", "known_error": "In our tests of r²SCAN on three strongly magnetic metals, the net moment's fall with pressure was within 12% of the measured one in two of them, but three times too small in YFe₂, and in 29 crystals whose d ln m/d ln V was 1 or more, another meta-GGA found no magnetic order in half, and typically differed by a factor of two in the rest."}, "notes": ["The remaining notes are on the crystal's structure and ground state.", "r²SCAN+U can choose the wrong magnetic order, or give one to a crystal that really has none."], "caution": "The crystal's structure or ground state is in some doubt; see the notes after the results.", "values": {"log_moment_slope_with_log_volume": 0.63, "hydrostatic_bulk_modulus_GPa": 49.3}, "structure": {"cell": {"a": 4.774, "c": 18.538}, "sites": [["K", "3a", 0, 0, 0], ["Ni", "3b", 0, 0, 0.5], ["C", "6c", 0, 0, 0.2276], ["O", "18f", 0.0363, 0.284, 0.2294]], "relaxed_in": "r²SCAN+U (U = 2.4 eV on Ni)", "starting_structure": "a calculated one from the Alexandria database"}, "ground_state": {"method": "r²SCAN+U", "program": "dft", "energy_above_hull_meV_per_atom": 54, "magnetic_order": "ferromagnetic", "kind_of_order_is_decided_in_this_method": false}, "notes_on_the_results": {"notes": ["With 2% less and more volume (steps of 0.02 in ln V), and the shape and atoms relaxed, in the same magnetic order, the pressure changes by +1.04 and −0.93 GPa, which is a bulk modulus of 49.3 GPa. Each 1% of volume changes a by 0.19% and c by 0.62%.", "The integral of the spin density's size, which is 0.25 μB per atom, changes by −1.31% when squeezed and by +1.22% when stretched, so d ln m/d ln V is 0.63. The net moment doesn't change.", "The remaining notes are on the crystal's structure and ground state.", "The magnetic order is undecided, since the lowest states are too close to rank with confidence.", "The crystal comes out as a metal with its U, which suits insulators: a U favours moments, and an order of charges or orbitals that would open a gap can be missed."]}, "run_times": {"this_property": ["r²SCAN+U relaxation in a fixed cell, 5 runs (10 atoms, 864 k-points, spin-polarised): from 16 s (2 steps) to 24 s (4 steps) on 16 vCPUs, summing to 91 s."]}}